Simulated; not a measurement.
{"material": "amorphous SiO₂/largely crystalline HfO₂ with an oxide layer of 75% Dy and 25% Y", "family": "dipole layers between amorphous silica and largely crystalline hafnia", "design": {"dopant": "Y", "codopant": "Dy", "share": 75}, "added_cations_1e14_per_cm2": {"Dy": 5.44, "Y": 1.81}, "method": "Learned potentials made this structure. NEP89 quenched the two films, and PET-MAD relaxed them, and then, with every mass set to 25 u, melted the middle of the stack at 5000 K, held it at 3200 K for 4.5 ps, cooled it to 1400 K in 9 ps and then to 100 K, and relaxed it. r²SCAN in our DFT code at 500 eV (PAW, Γ point, dipole correction) then relaxed it for up to 12 steps, towards 0.12 eV/Å. Atoms tagged 0 stayed where the potentials put them, and those tagged 2 moved as one body. The undoped stacks' and crystalline oxides' values were calculated beforehand in our DFT code, with the same PAW files. A threshold shift is the vacuum step of a blank, which is the same stack with a layer of HfO₂, less this stack's. The learned potential is poor for open 4f shells, so it melted Y in place of Dy, and only the DFT relaxation tells the two apart. There Dy is trivalent, with its 4f electrons held in the core, so their levels are left out of the gap.", "check_against_measurements": "This method missed its check: for six elements, differences between mean shifts were 0.32 V off, where 0.25 was allowed and predicting no change gives 0.44. That supports a large change's direction, and not its size. The other quantities are unchecked. Measured with Dy alone, in other stacks: about −0.25 V from a 1 nm cap, of which an unknown share reached the interface (Van Elshocht et al., Journal of Vacuum Science and Technology B 27, 209, 2009). Measured with Y alone, in other stacks: −0.14 V for 0.1 nm of its oxide, and −0.22 V for 0.7 nm (Zheng et al., IEEE Transactions on Electron Devices, 2022).", "limits": "There is no silicon channel, gate metal or fixed charge, and the layer was put at the interface by hand. The potentials have no explicit long-range electrostatics. PET-MAD's energies favour large dipoles more than r²SCAN's do, so it probably exaggerates differences between layers. The slab's free faces can set its gap. The melt's height is fixed by an assumed volume for each oxide, which the added thickness mostly repeats.", "note": "This is one small glass. Its step scatters from glass to glass by 0.6 to 1.2 V, depending on the layer, so only the mean of many is a prediction. A state's shares are as our DFT code divides it among the atoms, and another division would give other shares.", "caution": "Some of these results are doubtful; see the notes after them.", "zero_of_the_shifts": "The blank only adds HfO₂ to HfO₂, which should shift nothing, yet its vacuum step lies 0.26 ± 0.05 V from that of the stack with no layer, for an unknown cause. So the zero of these shifts is unsure by about that much, and those from the blank were mostly more negative than the measured ones.", "threshold_shift_of_all_cells_V": {"mean": -0.321, "standard_error": 0.068, "cells": 128, "mean_from_the_stack_with_no_layer": -0.056}, "r2SCAN": {"vacuum_step_hafnia_less_silica_eV": -2.307, "slab_gap_eV": 3.563, "highest_filled_state_shares": {"O": 0.96, "Si": 0.03, "Hf": 0.0, "Dy": 0.01, "Y": 0.0}, "lowest_empty_state_shares": {"O": 0.42, "Si": 0.0, "Hf": 0.57, "Dy": 0.01, "Y": 0.0}, "threshold_shift_V": 0.611, "largest_force_left_eV_per_angstrom": 0.842, "dopants": {"Dy": {"effective_coordination_number": 4.66, "oxygen_bond_angstrom": 2.232, "share_of_its_oxygens_on_Si": 0.54, "share_of_its_oxygens_on_Hf": 0.46}, "Y": {"effective_coordination_number": 5.37, "oxygen_bond_angstrom": 2.261, "share_of_its_oxygens_on_Si": 0.64, "share_of_its_oxygens_on_Hf": 0.55}}, "Si_O_Si_bridges": 41, "oxygens_on_one_Si": 15, "O_O_bonds": 0}, "structure_from_the_learned_potentials": {"cell_angstrom": [10.5, 10.5, 29.0], "elements": "O O O O O Si Si O O O O O O O Si O O Si O O O Si Si Si Si O O Si O O O Si O Si O O O O O O O Si O O O Si O Si O O Si Si O O Si O Si O O Si Si O O O Si O Si O O Si O Si O O O O Hf Hf O Hf Hf O O O O O O O O Hf O O Hf Hf O Hf O Hf Hf O O O Hf O Hf Hf O Hf O Hf O O O O Hf O Hf Hf O Hf O Hf O Hf O O O O O O O O O O O O O O O Hf Hf Hf O O Dy O Dy Dy O O O O O Y Y O O O Dy O O O Dy Dy", "tags": "00010000110000011110000101110100111110010010011010111110110100111001111021121221221111122221212221111121122211212212122211121112221211222121211211111111111111111111", "positions_angstrom": [[8.595, 2.858, 5.116], [7.49, 2.323, 7.426], [4.572, 2.184, 7.71], [3.596, 7.277, 11.919], [8.938, 7.068, 8.367], [7.246, 3.088, 6.017], [4.482, 1.883, 6.121], [7.182, 4.684, 6.3], [6.178, 6.1, 16.513], [3.627, 1.079, 9.585], [0.291, 10.341, 7.78], [3.583, 8.041, 5.664], [9.866, 8.601, 6.074], [5.073, 6.066, 6.228], [10.054, 2.414, 5.718], [5.623, 3.174, 16.401], [7.14, 10.411, 11.892], [4.942, 2.139, 9.282], [3.509, 9.817, 15.395], [5.875, 2.416, 5.437], [7.478, 7.368, 6.266], [3.532, 6.531, 6.268], [8.811, 2.454, 8.348], [3.288, 8.924, 11.904], [6.568, 6.095, 6.803], [8.244, 3.874, 9.087], [2.69, 9.256, 10.429], [2.914, 5.802, 11.667], [2.935, 6.519, 7.789], [0.896, 6.232, 9.124], [10.207, 0.818, 5.38], [3.209, 9.513, 6.252], [3.451, 4.676, 12.739], [10.32, 5.437, 11.737], [3.946, 5.181, 15.751], [4.68, 2.512, 12.096], [9.089, 1.168, 9.337], [2.65, 5.409, 5.454], [6.499, 6.269, 8.424], [5.541, 3.699, 9.427], [4.184, 0.282, 5.876], [2.167, 3.931, 5.995], [3.737, 2.491, 14.509], [8.343, 9.506, 7.893], [10.048, 2.59, 7.328], [6.851, 4.816, 9.385], [3.044, 5.146, 10.153], [9.527, 10.202, 8.79], [6.917, 5.333, 10.884], [0.786, 3.398, 5.292], [2.145, 9.228, 14.708], [3.38, 2.93, 12.918], [10.09, 8.919, 9.724], [4.64, 9.864, 12.106], [10.113, 7.236, 9.504], [2.064, 4.099, 7.63], [3.644, 9.945, 9.296], [1.926, 2.419, 12.553], [1.741, 9.798, 5.656], [5.557, 4.734, 15.729], [8.673, 8.107, 7.098], [3.147, 9.31, 7.854], [9.606, 6.639, 10.931], [9.399, 0.684, 13.414], [7.818, 0.952, 12.985], [3.262, 2.797, 5.591], [2.335, 5.307, 8.7], [7.946, 2.488, 12.492], [5.209, 9.512, 9.691], [5.765, 10.414, 10.985], [10.42, 3.98, 11.113], [0.245, 10.005, 6.19], [3.898, 2.697, 23.817], [5.043, 2.639, 20.18], [1.279, 3.764, 15.035], [1.456, 2.696, 23.878], [8.901, 0.898, 19.672], [2.605, 4.446, 23.452], [9.105, 7.945, 21.864], [2.834, 3.419, 16.093], [0.017, 6.195, 22.354], [9.146, 9.7, 23.814], [2.397, 6.189, 19.878], [4.906, 6.233, 20.275], [9.859, 5.163, 13.297], [0.116, 6.136, 16.373], [4.918, 0.996, 18.096], [9.145, 2.7, 23.816], [6.704, 2.698, 23.871], [2.604, 0.945, 23.451], [6.385, 0.948, 22.053], [7.72, 6.191, 20.092], [7.851, 4.447, 23.445], [3.501, 4.48, 19.778], [1.456, 9.694, 23.876], [0.019, 2.697, 22.348], [9.108, 0.954, 21.86], [0.925, 2.729, 18.524], [3.734, 0.966, 19.757], [7.732, 9.711, 19.886], [8.649, 8.494, 15.213], [10.236, 1.036, 18.059], [2.604, 7.944, 23.454], [2.542, 9.846, 19.478], [0.892, 6.176, 18.299], [5.267, 6.198, 22.344], [6.381, 4.448, 22.054], [7.852, 7.946, 23.446], [5.847, 9.426, 16.461], [6.259, 2.753, 18.459], [3.857, 0.948, 21.866], [5.003, 9.745, 20.156], [6.705, 6.198, 23.869], [3.898, 9.7, 23.823], [8.893, 7.986, 19.775], [3.856, 7.952, 21.867], [3.477, 7.947, 19.725], [7.854, 0.948, 23.443], [1.133, 0.946, 22.062], [0.02, 9.695, 22.347], [10.252, 6.229, 20.111], [8.828, 4.427, 19.778], [2.463, 2.628, 19.87], [5.267, 2.697, 22.345], [6.261, 4.727, 14.308], [2.332, 7.734, 17.871], [10.254, 2.617, 20.232], [1.131, 4.448, 22.066], [1.458, 6.195, 23.884], [3.9, 6.198, 23.82], [10.245, 9.69, 20.142], [6.706, 9.698, 23.872], [4.939, 4.493, 18.448], [2.196, 4.438, 17.956], [9.102, 4.453, 21.861], [3.854, 4.451, 21.864], [9.146, 6.197, 23.825], [7.449, 0.924, 17.978], [1.133, 7.942, 22.065], [6.26, 9.699, 18.412], [5.266, 9.698, 22.348], [6.236, 6.143, 18.707], [7.468, 7.844, 18.183], [6.383, 7.948, 22.055], [10.366, 2.803, 12.894], [1.359, 6.062, 12.1], [1.01, 9.629, 17.942], [6.322, 3.924, 12.33], [2.373, 7.618, 14.959], [10.208, 4.351, 18.315], [4.915, 7.852, 18.34], [7.068, 0.78, 14.446], [7.463, 4.498, 18.21], [1.102, 5.854, 14.517], [4.257, 7.752, 16.236], [10.077, 7.917, 18.107], [7.75, 2.64, 19.888], [2.228, 9.359, 13.07], [5.166, 0.833, 15.583], [2.255, 1.855, 17.223], [6.05, 1.324, 10.16], [0.849, 9.803, 15.537], [8.534, 6.902, 16.412], [9.098, 10.418, 15.44]]}, "structure_after_r2SCAN": {"cell_angstrom": [10.5, 10.5, 29.0], "elements": "O O O O O Si Si O O O O O O O Si O O Si O O O Si Si Si Si O O Si O O O Si O Si O O O O O O O Si O O O Si O Si O O Si Si O O Si O Si O O Si Si O O O Si O Si O O Si O Si O O O O Hf Hf O Hf Hf O O O O O O O O Hf O O Hf Hf O Hf O Hf Hf O O O Hf O Hf Hf O Hf O Hf O O O O Hf O Hf Hf O Hf O Hf O Hf O O O O O O O O O O O O O O O Hf Hf Hf O O Dy O Dy Dy O O O O O Y Y O O O Dy O O O Dy Dy", "tags": "00010000110000011110000101110100111110010010011010111110110100111001111021121221221111122221212221111121122211212212122211121112221211222121211211111111111111111111", "positions_angstrom": [[8.595, 2.858, 5.116], [7.49, 2.323, 7.426], [4.572, 2.184, 7.71], [3.801, 7.026, 11.896], [8.938, 7.068, 8.367], [7.246, 3.088, 6.017], [4.482, 1.883, 6.121], [7.182, 4.684, 6.3], [6.308, 5.324, 15.845], [3.663, 0.876, 9.523], [0.291, 10.341, 7.78], [3.583, 8.041, 5.664], [9.866, 8.601, 6.074], [5.073, 6.066, 6.228], [10.054, 2.414, 5.718], [5.596, 2.447, 15.741], [7.425, 10.045, 11.52], [4.815, 2.134, 9.404], [3.643, 9.232, 15.128], [5.875, 2.416, 5.437], [7.478, 7.368, 6.266], [3.532, 6.531, 6.268], [8.811, 2.454, 8.348], [3.513, 8.673, 11.778], [6.568, 6.095, 6.803], [8.345, 3.903, 9.051], [2.921, 8.945, 10.322], [2.924, 5.679, 11.554], [2.935, 6.519, 7.789], [0.914, 6.228, 9.148], [10.207, 0.818, 5.38], [3.209, 9.513, 6.252], [3.176, 4.392, 12.557], [10.306, 5.407, 11.694], [3.977, 4.51, 15.212], [4.326, 2.736, 10.997], [9.082, 1.165, 9.339], [2.65, 5.409, 5.454], [6.499, 6.269, 8.424], [5.755, 3.633, 9.329], [4.184, 0.282, 5.876], [2.167, 3.931, 5.995], [3.846, 2.007, 13.65], [8.343, 9.506, 7.893], [10.048, 2.59, 7.328], [6.936, 4.84, 9.308], [3.13, 5.074, 10.066], [9.527, 10.202, 8.79], [7.024, 5.232, 10.853], [0.786, 3.398, 5.292], [2.258, 8.751, 14.424], [3.26, 2.686, 12.234], [10.099, 8.918, 9.723], [4.88, 9.632, 11.989], [10.117, 7.239, 9.505], [2.064, 4.099, 7.63], [3.766, 9.805, 9.231], [1.861, 2.066, 11.88], [1.741, 9.798, 5.656], [5.578, 4.022, 15.076], [8.673, 8.107, 7.098], [3.147, 9.31, 7.854], [9.6, 6.635, 10.928], [9.664, 0.322, 13.176], [8.121, 0.518, 12.669], [3.262, 2.797, 5.591], [2.335, 5.307, 8.7], [8.186, 2.061, 12.178], [5.368, 9.388, 9.495], [5.972, 10.188, 10.787], [10.409, 3.971, 11.032], [0.245, 10.005, 6.19], [4.017, 1.906, 23.176], [5.178, 1.855, 19.536], [1.339, 3.021, 14.552], [1.575, 1.906, 23.237], [9.039, 0.131, 19.032], [2.724, 3.655, 22.811], [9.225, 7.155, 21.222], [2.999, 2.648, 15.458], [0.136, 5.404, 21.712], [9.265, 8.91, 23.173], [2.546, 5.387, 19.333], [5.058, 5.472, 19.612], [9.931, 5.089, 13.271], [0.308, 5.431, 15.897], [5.139, 0.22, 17.457], [9.265, 1.909, 23.175], [6.823, 1.907, 23.23], [2.724, 0.155, 22.81], [6.504, 0.157, 21.412], [7.838, 5.39, 19.442], [7.97, 3.656, 22.804], [3.638, 3.698, 19.149], [1.575, 8.903, 23.235], [0.138, 1.907, 21.706], [9.227, 0.163, 21.219], [1.095, 1.961, 17.9], [3.882, 0.188, 19.097], [7.86, 8.944, 19.224], [8.904, 8.136, 14.993], [10.378, 0.297, 17.411], [2.724, 7.154, 22.812], [2.686, 9.086, 18.928], [1.032, 5.395, 17.786], [5.386, 5.407, 21.702], [6.5, 3.657, 21.413], [7.971, 7.156, 22.804], [6.045, 8.692, 15.778], [6.38, 1.998, 17.827], [3.977, 0.157, 21.225], [5.156, 8.964, 19.501], [6.824, 5.408, 23.228], [4.017, 8.909, 23.182], [8.967, 7.18, 19.153], [3.976, 7.161, 21.225], [3.633, 7.164, 19.096], [7.974, 0.157, 22.802], [1.252, 0.156, 21.421], [0.14, 8.904, 21.706], [10.36, 5.413, 19.536], [8.956, 3.628, 19.137], [2.597, 1.842, 19.271], [5.386, 1.907, 21.703], [6.152, 4.001, 13.613], [2.42, 6.965, 17.391], [10.382, 1.824, 19.59], [1.25, 3.658, 21.425], [1.577, 5.404, 23.243], [4.02, 5.407, 23.179], [10.364, 8.931, 19.505], [6.825, 8.908, 23.23], [5.088, 3.706, 17.824], [2.345, 3.668, 17.359], [9.222, 3.663, 21.22], [3.973, 3.661, 21.222], [9.265, 5.406, 23.184], [7.685, 0.14, 17.256], [1.252, 7.151, 21.424], [6.425, 8.911, 17.746], [5.386, 8.908, 21.707], [6.382, 5.363, 18.028], [7.594, 7.044, 17.53], [6.502, 7.158, 21.413], [10.446, 2.526, 12.633], [1.388, 6.048, 11.957], [1.091, 8.802, 17.481], [6.515, 3.347, 11.64], [2.496, 7.131, 14.545], [10.352, 3.555, 17.707], [5.057, 7.106, 17.669], [7.29, 0.303, 14.064], [7.599, 3.692, 17.564], [1.474, 5.253, 14.187], [4.493, 7.096, 15.57], [10.192, 7.097, 17.575], [7.859, 1.836, 19.249], [2.387, 9.12, 12.849], [5.335, 0.135, 15.012], [2.524, 1.124, 16.649], [6.065, 1.249, 10.229], [0.983, 9.281, 15.247], [8.782, 6.273, 15.674], [9.266, 10.099, 15.252]]}, "notes_on_the_results": {"known_limit": "Where our DFT code holds a lanthanide's 4f shell in the core, it uses pslibrary's PAW files with an added f projector. That projector was set by agreement with VASP, so a repeat in VASP isn't wholly independent. "}, "run_times": ["melt and quench of 2 cells with the learned potential PET-MAD, 64 runs (164 atoms): 2,912 to 4,964 s each on 4 vCPUs (AMD EPYC, Intel Xeon).", "r²SCAN relaxation in our DFT code, 128 runs (164 atoms): 131 to 1,145 s each on 16 vCPUs (AMD EPYC, Intel Xeon).", "HSE06 single point in our DFT code, 4 runs (164 atoms): 548 to 1,209 s each on 16 vCPUs (AMD EPYC, Intel Xeon)."]}